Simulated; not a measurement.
{"formula": "CaBi2NiO6", "space_group": "P2_1/c", "property": "spin–orbit splittings at the band edges", "method": {"name": "r²SCAN with spin–orbit coupling", "program": "dft", "known_error": "In our tests on 11 semiconductors with no atom heavier than tellurium, r²SCAN's split-off energies were typically 5% under the measured ones (in Carrier and Wei, arXiv:cond-mat/0403409), while its gaps are usually too narrow, and its spin splittings have had only one test against measurement (Sakano et al., arXiv:1205.3005)."}, "notes": ["The bands, and so the gap, were made self-consistent with spin–orbit coupling, with no atom moved.", "The crystal has an inversion, which with time reversal keeps every level twofold, so no band's spins are split.", "Coordinates of k are in the reciprocal axes of the conventional cell.", "The remaining notes are on the crystal's structure and ground state.", "In a compound of low-spin Fe, Co or Ni without moments, the gap in r²SCAN+U can be too wide as well as too narrow."], "caution": "The crystal's structure or ground state is in some doubt; see the notes after the results.", "values": {"r²SCAN_gap_without_the_coupling_eV": 1.05, "r²SCAN_gap_with_the_coupling_eV": 1.01, "valence_top_at": "near k = (0.1, 0.38, −0.06)", "conduction_bottom_at": "Γ", "valence_spin_splitting_meV": 0, "valence_spin_splitting_coefficient_α_eV_Å": 0, "conduction_spin_splitting_meV": 0, "conduction_spin_splitting_coefficient_α_eV_Å": 0}, "structure": {"cell": {"a": 5.279, "b": 6.143, "c": 9.618, "beta": 123.52}, "sites": [["Ca", "2a", 0, 0, 0], ["Bi", "4e", 0.2081, 0.0677, 0.7208], ["Ni", "2d", 0.5, 0, 0.5], ["O", "4e", 0.1804, 0.16, 0.4842], ["O", "4e", 0.2409, 0.7535, 0.428], ["O", "4e", 0.3653, 0.0644, 0.2777]], "relaxed_in": "r²SCAN+U (U = 2.4 eV on Ni)", "starting_structure": "a calculated one from the Open Quantum Materials Database"}, "ground_state": {"method": "r²SCAN+U", "program": "dft", "energy_above_hull_meV_per_atom": 106, "magnetic_order": "none"}, "notes_on_the_results": {"notes": ["Without the coupling, neither edge is a threefold level that lies clear of the other bands, so no split-off energy is given.", "The remaining notes are on the crystal's structure and ground state.", "Started from a learned potential's guess instead, DFT relaxes the crystal into another form, with space group P2_1/c and 13.22 Å³ per atom, which is 4 meV per atom lower."]}, "run_times": {"this_property": ["r²SCAN single point (20 atoms, 36 k-points): 18 s on 4 vCPUs (AMD EPYC).", "r²SCAN single point (20 atoms, 144 k-points): 10 s on 16 vCPUs (AMD EPYC).", "r²SCAN single point with band energies, 2 runs (20 atoms, 36 k-points): 12 s (bands at 97 k-points) and 12 s (bands at 51 k-points) on 16 vCPUs (AMD EPYC).", "r²SCAN+SOC single point with band energies (20 atoms, 36 k-points, with a search for the band edges over many further k-points): 16 s on 16 vCPUs (AMD EPYC).", "Together these used 15 vCPU-minutes."]}}